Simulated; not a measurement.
{"formula": "HfCr4Al", "space_group": "F-43m", "property": "magnetic ground state among collinear orders", "method": {"name": "r²SCAN", "program": "dft", "known_error": "On metals of V to Ni other than oxides and halides in our tests, it told rightly whether a magnet has a net moment or is an antiferromagnet in 82 of 96, made strong magnets' net moments 14% too large on average, and gave moments to 13 of 22 that have no magnetic order. Its competing phases and elements may have used any of our builds. Put on one zero, their energies agreed within 0.13 meV per atom in nine of ten, but about one magnetic run in fifty ended in another state."}, "notes": ["The moments are spins alone, and a site's is that within a sphere whose radius is about 0.4 of its atom's shortest bond.", "The values with spin–orbit coupling rest on a further run, with no atom moved and the spins started along c. All the others leave it out.", "r²SCAN puts the magnetic metals Cr, Fe and Co too low in energy beside many of their compounds, so one that has been made can seem unstable, most of all where that element is among its competing phases.", "Plain r²SCAN's moments in the antiferromagnetic metals that we tested were about right where the measured ones are large, but 1 to 2 μB too high where those are about 2 μB or less. Plain r²SCAN also gives moments, small or large, to many metals that have no magnetic order."], "caution": "Some of these results are doubtful; see the notes after them.", "structure": {"cell": {"a": 7.158}, "sites": [["Hf", "4a", 0, 0, 0], ["Cr", "16e", 0.6245, 0.6245, 0.6245], ["Al", "4c", 0.25, 0.25, 0.25]], "relaxed_in": "r²SCAN", "starting_structure": "a calculated one from the Alexandria database"}, "values": {"magnetic_order": "antiferromagnetic", "kind_of_order_is_decided_in_this_method": true, "net_moment_μB_per_formula_unit": 0.0, "site_moments_μB": {"Cr": [2.46, -2.46]}, "with_spin_orbit": {"sizes_of_spin_moments_μB": {"Cr": 2.46}}, "without_it_on_the_same_k_points": {"sizes_of_spin_moments_μB": {"Cr": 2.46}}, "list_of_orders": [{"order": "the ground state's order (spins opposed in 2/3 of the Cr–Cr pairs at 2.52 Å and 1/3 at 4.38 Å)", "energy_meV_per_magnetic_atom": -141}, {"order": "spins opposed in 2/3 of the Cr–Cr pairs at 2.52 Å and 2/3 at 4.38 Å", "energy_meV_per_magnetic_atom": -122}, {"order": "spins opposed in half of the Cr–Cr pairs at 2.52 Å and half at 4.38 Å (0.2 to 1.0 μB on Cr)", "energy_meV_per_magnetic_atom": -1.4}, {"order": "no moments", "energy_meV_per_magnetic_atom": 0}]}, "ground_state": {"method": "r²SCAN", "program": "dft", "energy_above_hull_meV_per_atom": 289}, "notes_on_the_results": {"notes": ["By their coarse meshes of k-points, the list's energies can be several meV off.", "Spins are opposed in 2/3 of the Cr–Cr pairs at 2.52 Å and in 2/3 at 2.54 Å.", "This is the lowest state found from 21 collinear starts. The list's distances and energies, per Cr, are from rougher runs with fewer k-points, on one structure close to the final one. With the two compared states relaxed and with the full k-points, this state lies 21 meV per Cr below the state whose large Cr spins are parallel.", "In its magnetic order, a distortion strains the crystal by up to 2.1% and shifts atoms by up to 0.09 Å, which is averaged out in the structure that is given.", "In the relaxed state with parallel spins, an ion's moment is under half of its size here, so that difference isn't a coupling of the spins."]}}